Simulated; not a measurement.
{"formula": "CsAg2BrCl2", "space_group": "P2_1/m", "property": "relaxed structure and formation energy", "method": {"name": "r²SCAN+rVV10", "program": "dft"}, "notes": ["A learned potential took the relaxation's first steps, and DFT finished it. No distortion of lower symmetry was looked for, except any that an order of spins or orbitals brings, so the crystal may be unstable against one.", "The hull is built from a list of measured and predicted phases of these elements, in the same method. Most of those were relaxed by a learned potential and then loosely by DFT, which in a few left the potential's cell as it was.", "In our tests the cohesive energies of 22 transition metals missed by 0.4 eV per atom on average, and a compound carries its elements' errors in proportion.", "A label such as Cl1 counts that element's sites, in the structure's order.", "The formation energy is relative to bcc Cs, fcc Ag, solid Br₂ and Cl₂ molecules.", "Our list of phases has no other structure of this formula, so none was compared.", "r²SCAN+rVV10 puts Cu's and Ag's filled d levels too high, so such a compound's gap is typically 1 to 2 eV too narrow, and can close."], "values": {"formation_energy_eV_per_atom": -1.13, "energy_above_hull_meV_per_atom": 27, "cohesive_energy_eV_per_atom": 3.0, "band_gap_eV": 2.42, "gap_is_direct": true, "least_direct_gap_eV": 2.42, "density_g_per_cm3": 4.8, "volume_Å3_per_atom": 28.79, "magnetic_order": "none", "dimensions_of_bonding": 3, "is_polar": false, "nearest_neighbours_Å": {"Ag–Cl": 2.53, "Ag–Br": 2.73, "Cs–Cl": 3.51}, "neighbours": {"Cs": "6 Cl (2 at 3.51, 2 at 3.52 and 2 at 3.67 Å) and 3 Br at 3.83 Å", "Ag": "2 Cl at 2.53 and 2.60 Å, 2 Br at 2.73 and 2.86 Å and 3 Ag (1 at 2.91, 1 at 2.92 and 1 at 2.99 Å) [AgCl₂Br₂ tetrahedron, angles 91 to 117°]", "Br": "4 Ag (2 at 2.73 and 2 at 2.86 Å) and 3 Cs at 3.83 Å", "Cl1": "2 Ag at 2.60 Å (68° apart) and 3 Cs (2 at 3.51 and 1 at 3.52 Å)", "Cl2": "2 Ag at 2.53 Å (72° apart) and 3 Cs (1 at 3.52 and 2 at 3.67 Å)"}, "lowest_mixture_of_other_formulas": [{"formula": "CsAgCl2", "space_group": "Cmcm", "share_of_atoms": 0.667, "formation_energy_eV_per_atom": -1.518, "structure_is_from": "the Materials Project"}, {"formula": "AgBr", "space_group": "Fm-3m", "share_of_atoms": 0.333, "formation_energy_eV_per_atom": -0.436, "structure_is_from": "the Materials Project"}], "energy_above_that_mixture_meV_per_atom": 27}, "structure": {"cell": {"a": 7.719, "b": 5.895, "c": 7.918, "beta": 106.49}, "sites": [["Cs", "2e", 0.1469, 0.25, 0.3121], ["Ag", "4f", 0.4016, 0.0034, 0.8133], ["Br", "2e", 0.7125, 0.25, 0.9292], ["Cl", "2e", 0.1106, 0.25, 0.7457], ["Cl", "2e", 0.6229, 0.25, 0.4506]], "relaxed_in": "r²SCAN+rVV10", "before_relaxation": {"source": "a calculated one from the Alexandria database", "space_group": "P2_1/m", "cell": {"a": 8.175, "b": 5.951, "c": 8.658, "beta": 108.41}, "sites": [["Cs", "2e", 0.171, 0.25, 0.3434], ["Ag", "4f", 0.3729, 0.0009, 0.8273], ["Br", "2e", 0.6823, 0.25, 0.9157], ["Cl", "2e", 0.0964, 0.25, 0.7345], ["Cl", "2e", 0.6175, 0.25, 0.4138]]}}, "notes_on_the_results": {"notes": ["Through its 2 Br and 2 Cl, Ag shares edges with 3 Ag, and corners with 2 Ag (Ag–Br–Ag 96°). That count leaves out Cs.", "No moments survive from a start with parallel spins.", "The band gap is direct, at Γ."], "on_the_method": {"known_error": "On compounds with a large volume per atom in our tests, it missed measured formation enthalpies by 0.06 eV per atom and volumes by 1.7% on average. Its competing phases and elements may have used any of our builds. Put on one zero, their energies agreed within 0.13 meV per atom in nine of ten, but about one magnetic run in fifty ended in another state."}}, "run_times": {"relaxation_and_ground_state": ["The learned potential PET-MAD, first guess at the structure, which DFT may not use (12 atoms): 13 s on 4 vCPUs (AMD EPYC).", "r²SCAN+rVV10 single point (12 atoms, 24 k-points, spin-polarised): 16 s on 4 vCPUs (Intel Xeon).", "r²SCAN+rVV10 single point (12 atoms, 120 k-points): 14 s on 16 vCPUs (Intel Xeon).", "r²SCAN+rVV10 relaxation, 2 runs (12 atoms, 24 k-points): 9 s (2 steps) and 11 s (7 steps) on 16 vCPUs (Intel Xeon).", "r²SCAN+rVV10 single point with band energies (12 atoms, 24 k-points, bands at 91 k-points): 11 s on 16 vCPUs (Intel Xeon).", "r²SCAN+rVV10 single point with band energies (12 atoms, 24 k-points, bands at 10 k-points): 13 s on 4 vCPUs (Intel Xeon).", "Together these used 15 vCPU-minutes."]}}